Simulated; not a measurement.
{"formula": "LaYZn2Ge2", "space_group": "P6_3/mmc", "property": "electric field gradients and quadrupole couplings", "method": {"name": "r²SCAN", "program": "dft", "known_error": "In our tests on 74 crystals, 83 quadrupole couplings of various elements lay typically 10% from the measured ones, and within 25% four times in five, though small ones can be far off."}, "notes": ["The gradients are for atoms at rest. Vzz is the tensor's principal value of largest size. A coupling is the size of eQVzz/h, for the isotope's tabulated quadrupole moment Q (Stone, IAEA, INDC(NDS)-0833, 2021)."], "caution": "Some of these results are doubtful; see the notes after them.", "structure": {"cell": {"a": 4.26, "c": 16.469}, "sites": [["La", "2a", 0, 0, 0], ["Y", "2b", 0, 0, 0.25], ["Zn", "4f", "1/3", "2/3", 0.1542], ["Ge", "4f", "1/3", "2/3", 0.6203]], "relaxed_in": "r²SCAN", "starting_structure": "a calculated one from the Open Quantum Materials Database"}, "values": {"sites": {"La": {"Vzz_1e21_V_per_m2": 0.95, "asymmetry": 0.0, "Vzz_axis": "along c", "isotope": "139La", "quadrupole_coupling_size_MHz": 4.72, "highest_NQR_line_MHz": 1.01}, "Y": {"Vzz_1e21_V_per_m2": 2.15, "asymmetry": 0.0}, "Zn": {"Vzz_1e21_V_per_m2": 1.81, "asymmetry": 0.0, "isotope": "67Zn", "quadrupole_coupling_size_MHz": 5.35, "highest_NQR_line_MHz": 1.6}, "Ge": {"Vzz_1e21_V_per_m2": -3.57, "asymmetry": 0.0, "isotope": "73Ge", "quadrupole_coupling_size_MHz": 16.9, "highest_NQR_line_MHz": 2.82}}}, "ground_state": {"method": "r²SCAN", "program": "dft", "energy_above_hull_meV_per_atom": 0, "magnetic_order": "none"}, "notes_on_the_results": {"notes": ["At Y, Zn and Ge, a coarser mesh of k-points may change the gradient by up to a quarter, or by 0.04 × 10²¹ V/m² where it is small."]}, "run_times": {"this_property": ["r²SCAN single point with electric field gradients (12 atoms, 900 k-points): 14 s on 16 vCPUs (AMD EPYC).", "r²SCAN single point with electric field gradients (12 atoms, 432 k-points): 15 s on 4 vCPUs (AMD EPYC).", "Together these used 4.7 vCPU-minutes."]}}